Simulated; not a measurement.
{"step": "Al(CH3CH(CH2)CH3)2(Me-amd)* → Al(CH3CH(CH2)CH3)2* + Me-amd*", "abbreviations": {"CH3CH(CH2)CH3": "isobutyl, C4H9", "Me-amd": "N,N'-dimethylacetamidinate, C4H9N2"}, "face": "η₂-CuAl(001)", "about": "Part of a network of reactions for the thermal atomic layer deposition of CuAl on itself. The slab was cut from the crystal at rev-vdW-DF2's lattice (a = 12.064, b = 4.085, c = 6.914 Å), and is 11.3 Å thick, with its lowest 70% of atoms held and Al and Cu outermost. That cell is monoclinic, with β = 124.9°. In rev-vdW-DF2 it had the lowest surface energy of 43 endings of 6 low-index faces that aren't polar, each in its smallest cell, at chemical potentials midway between those of the film's equilibria with its two neighbouring solids. In rev-vdW-DF2's tests of this slab with Cl, CO and an adatom, a finer k-mesh than the energies' moved an energy of adsorption by up to 0.02 eV (1.6%), a wider cell (where the site was the same) by 0.01 eV (1.1%), and more held layers by 0.05 eV (3.6%), where the percentages are of those energies' mean size. The film is taken to be this form of the crystal, though it may grow in another, or be amorphous.", "method": "Plane-wave PAW DFT in our DFT code. rev-vdW-DF2 made the structures and vibrations, from starts that learned potentials proposed, and r²SCAN+rVV10, optB88-vdW and RPBE are single points on those structures. optB88-vdW is close kin to rev-vdW-DF2, so their agreement shows little, and RPBE has no dispersion, so it binds large fragments too weakly. A star marks what is adsorbed. Each fragment is alone in its cell on a clean face, where a film that grows is crowded and rough. Energies are electronic, with no zero-point energy unless they say so. The slab is Al72Cu66, with its lowest 96 atoms held, in a cell of 1.48 nm² by 30 Å, with a dipole correction. Its k-mesh is 2×2 shifted for structures and 3×3 shifted for energies, which are extrapolated from a Gaussian smearing of 0.2 eV. Each energy had a search for lower electronic states. rev-vdW-DF2's also tested for a magnet, and the other methods have spin only where it found one. Wavenumbers are with the slab held still, so by the reduced mass the stretch of a bond to one of its atoms is too low, by up to about half where that atom is much the lighter. Reactants and products are each at their lowest found, and apart, from runs that aren't among those timed here. Free molecules and solids were relaxed in rev-vdW-DF2 too, in cells and meshes of their own, and each method has one cutoff for them and the slab. Atoms count as bonded within 1.22 times the sum of their covalent radii plus 0.1 Å, and hollows of different stacking aren't told apart.", "search": "The learned potential PET-MAD began 32 scans, and refined the lowest, which it also tried at 24 other places. Another learned potential climbed from 32 copies of the lowest tops. DFT tried 3 of the lowest paths, and a lower one may exist. Moves between sites and conformers are taken to be faster than the step. One calculator jumped between all these structures, which is the likely cause of any warning on its trajectory's energy.", "known_errors": ["Against 15 barriers of small molecules on Ru, Rh, Ir and NiAl, derived from measurements (three are those of functionals that match molecular beams, one of them RPBE), the mean absolute error was 0.41 eV (46% of the mean size) in rev-vdW-DF2, 0.50 (55%) in r²SCAN+rVV10, 0.35 (39%) in optB88-vdW and 0.16 (18%) in RPBE. On average rev-vdW-DF2 put the 7 from the gas 0.56 eV (77%) too low, the 5 splittings on the surface 0.29 eV (31%) too low and the 3 recombinations 0.28 eV (22%) too high. In rev-vdW-DF2, 29 differences between them of over 0.2 eV (0.87 on average) were 58% off, and 86% had the right sign. So rev-vdW-DF2 missed our pass mark (0.2 eV and 25%, with differences under 50% off and 85% right in sign). RPBE met it. Trends between faces are barely tested. No measured case had a halogen, a precursor or a large ligand, or was on Mo or a silicide.", "In all 26 whole reactions that were checked against tabulated enthalpies (of metal halides, carbonyls and RuO₄), all four methods put the way from the gaseous precursor to the film too far uphill, by a mean 1.6 to 1.9 eV a molecule (47% to 57% of the mean size). Their spread doesn't show this error, and how it's shared among the steps is unknown.", "A random 162 steps were searched again on PET-MAD alone, about three times as hard and from another seed. In rev-vdW-DF2 its top was over 0.1 eV lower (about 14% of a typical barrier) in 24, and that much higher in 11. Only 10 of the lower ones were converged saddles that lead to the products, and those were at most 0.5 eV lower.", "As a test of the program alone, VASP made r²SCAN+rVV10 single points on the same structures for 1099 steps of smaller fragments without spin. Its barriers differed from our DFT code's by a mean 0.004 eV (0.6% of their mean size), and by at most 0.03."], "outcome": "On the lowest proposed path DFT found no saddle, and its start relaxed straight to the products. The top is no stationary point: DFT relaxed it with its reacting coordinates held where PET-MAD's path was highest, and with springs on any other bond within the adsorbate that was about to part.", "top_above_the_reactants_eV": {"r²SCAN+rVV10": -0.08, "optB88-vdW": 0.04, "RPBE": -0.1}, "top_above_the_free_molecule_eV": {"r²SCAN+rVV10": -2.17, "optB88-vdW": -2.23, "RPBE": 0.05, "signs": "differ, but only by RPBE's"}, "reaction_energy_eV": {"rev-vdW-DF2": -0.28, "r²SCAN+rVV10": -0.35, "optB88-vdW": -0.15, "RPBE": -0.59, "range": "0.44 eV, 128% of their mean size (0.20 eV without RPBE)", "signs": "agree"}, "rates": {"about": "By transition-state theory, at kT/h over the highest in free energy of the top and the two sides, with no tunnelling, diffusion or count of equivalent paths. Where two fragments meet, a constant is per site, and is to be multiplied by both coverages. The adsorbate's atoms vibrate harmonically on a rigid slab, with imaginary modes and those under 50 cm⁻¹ raised to that, which understates the entropy of what is loosely bound.", "°C": [200, 300, 400], "forward": "In every method its free energy only falls, so it's at the theory's ceiling of kT/h, about 1e13 per s.", "backward": {"rev-vdW-DF2_zero_point_change_to_the_top_eV": 0.0, "rev-vdW-DF2_prefactor_over_the_top_at_300_°C_per_s": "1.2e+12", "log10_rate_constant_per_s": {"rev-vdW-DF2": [8.0, 8.5, 8.9], "r²SCAN+rVV10": [7.2, 7.9, 8.4], "optB88-vdW": [9.4, 9.7, 9.9], "RPBE": [4.6, 5.8, 6.5], "range": [4.8, 3.9, 3.4], "range_without_RPBE": [2.2, 1.8, 1.5]}}, "from_the_gas": {"about": "Of an ideal gas that is trapped at every collision, and then either leaves or takes this step, on 15 sites a nm².", "collisions_per_site_and_s_at_10_Pa": [5400.0, 4900.0, 4500.0], "log10_chance_per_collision": {"rev-vdW-DF2": [0.0, 0.0, 0.0], "r²SCAN+rVV10": [0.0, 0.0, 0.0], "optB88-vdW": [0.0, 0.0, 0.0], "RPBE": [-11.2, -10.8, -10.4], "range": [11.2, 10.8, 10.4], "range_without_RPBE": [0.0, 0.0, 0.0]}}}, "in_rev-vdW-DF2": {"apart": {"Al(CH3CH(CH2)CH3)2(Me-amd)*": "N to 1 Al (×2); C to 1 Al", "Al(CH3CH(CH2)CH3)2*": "Al to 3 Al and 2 Cu; C to 1 Al", "Me-amd*": "N to 1 Al (×2)"}, "along_the_path": {"top": {"eV_against_the_top_on_the_structures_mesh": 0.0, "parting_Al1–N38_Å": 2.67, "bonded": "Al to 1 Cu; N to 1 Al (×2)"}, "after": {"eV_against_the_top_on_the_structures_mesh": -0.08, "parting_Al1–N38_Å": 3.75, "bonded": "Al to 2 Al and 1 Cu; N to 1 Al (×2)"}}, "at_the_top": {"bonds_to_the_slab_Å": {"Al1–Cu(s)": [2.39], "N32–Al(s)": [1.96], "N38–Al(s)": [2.0]}, "own_bonds_Å": {"Al1–C2": 2.01, "C2–C5": 1.54, "C5–C7": 1.53, "C5–C11": 1.53, "Al1–C15": 2.01, "C15–C18": 1.53, "C18–C20": 1.53, "C18–C24": 1.53, "C28–N32": 1.48, "N32–C33": 1.33, "C33–C34": 1.51, "C33–N38": 1.36, "N38–C39": 1.48}, "bader_charge_e": -0.55, "bader_charges_e": {"Al1": 2.0, "C2": -0.66, "C5": 0.07, "C7": 0.02, "C11": 0.02, "C15": -0.65, "C18": 0.08, "C20": 0.02, "C24": 0.01, "C28": 0.29, "N32": -1.34, "C33": 0.99, "C34": 0.01, "N38": -1.37, "C39": 0.29}, "work_function_eV": {"clean": 4.1, "with_it": 3.36}, "d_band_centre_of_the_bonded_atoms_when_clean_eV": -3.42, "largest_move_of_a_slab_atom_Å": 0.46, "wavenumbers_cm-1": "33i 36 40 49 55 62 64 68 82 91 102 119 125 158 160 187 197 200 227 230 239 244 255 264 264 273 283 331 333 345 376 380 389 412 423 463 512 557 582 594 607 622 663 798 808 816 883 895 926 936 939 939 945 983 995 1001 1015 1035 1038 1078 1082 1092 1110 1127 1141 1143 1151 1157 1169 1183 1261 1270 1294 1303 1327 1335 1341 1355 1357 1361 1368 1386 1388 1404 1414 1424 1425 1427 1431 1434 1435 1440 1441 1445 1447 1449 1451 1465 1500 2643 2792 2850 2898 2901 2904 2904 2911 2916 2917 2918 2948 2953 2956 2960 2961 2969 2972 2975 2977 2977 2987 2990 3004 3005 3012 3091", "structure_Å": "Al1 0.00 0.00 2.35; C2 1.50 -1.05 3.18; H3 2.42 -0.91 2.57; H4 1.74 -0.61 4.17; C5 1.29 -2.57 3.36; H6 1.07 -3.00 2.36; C7 2.56 -3.25 3.87; H8 2.84 -2.88 4.87; H9 3.41 -3.06 3.18; H10 2.43 -4.35 3.94; C11 0.10 -2.89 4.26; H12 0.22 -2.43 5.26; H13 -0.01 -3.98 4.40; H14 -0.85 -2.51 3.84; C15 -1.45 0.54 3.63; H16 -1.40 -0.18 4.47; H17 -1.15 1.51 4.08; C18 -2.89 0.63 3.13; H19 -2.88 1.05 2.08; C20 -3.77 1.59 3.94; H21 -3.33 2.60 3.96; H22 -4.78 1.66 3.52; H23 -3.85 1.24 4.98; C24 -3.53 -0.75 3.03; H25 -2.95 -1.42 2.38; H26 -3.60 -1.22 4.03; H27 -4.56 -0.69 2.62; C28 4.44 0.90 2.94; H29 4.06 0.42 3.85; H30 4.97 0.14 2.35; H31 5.18 1.68 3.20; N32 3.34 1.44 2.11; C33 2.37 2.11 2.73; C34 2.58 2.59 4.15; H35 3.60 2.43 4.49; H36 2.36 3.66 4.21; H37 1.89 2.08 4.85; N38 1.18 2.39 2.13; C39 0.32 3.37 2.84; H40 0.72 4.39 2.75; H41 -0.67 3.37 2.36; H42 0.18 3.12 3.90; Cu(s) -0.30 -0.07 -0.02; Al(s) 3.85 1.41 0.22; Al(s) 0.61 2.29 0.22"}}, "notes": ["Whatever has over nine atoms other than H is in a wider cell than the rest. Each energy is taken against its own cell's clean slab.", "Another path has a saddle in rev-vdW-DF2, at +0.29 eV from this top.", "In RPBE the reactant lies above the free molecule at this structure, so that method's rates here mean little.", "No barrier was sought between the gas and its adsorbed state.", "In r²SCAN+rVV10, RPBE the top lies below the reactants or the products, so the barrier is only the rise to the higher of those."], "run_times": ["a search for a fragment's poses with the learned potential PET-MAD (180 atoms): 3,306 s on 16 vCPUs (Intel Xeon).", "a search for a step's saddles with the learned potential PET-MAD (180 atoms): 2,074 s on 16 vCPUs (Intel Xeon).", "rev-vdW-DF2 search for a saddle and its ends in our DFT code, with the learned potential PET-MAD choosing the steps, 2 runs (180 atoms): 916 to 2,719 s each on 16 vCPUs (AMD EPYC, Intel Xeon).", "rev-vdW-DF2 relaxation of a slab in our DFT code (138 atoms): 83 s on 16 vCPUs (AMD EPYC).", "rev-vdW-DF2 single point on a slab in our DFT code, with a search for lower electronic states, 2 runs (138 atoms): 58 to 892 s each on 16 vCPUs (AMD EPYC, Intel Xeon).", "r²SCAN+rVV10 single point on a slab in our DFT code, with a search for lower electronic states, 2 runs (138 to 180 atoms): 311 to 1,616 s each on 16 vCPUs (AMD EPYC, Intel Xeon).", "optB88-vdW single point on a slab in our DFT code, with a search for lower electronic states, 2 runs (138 to 180 atoms): 138 to 238 s each on 16 vCPUs (AMD EPYC, Intel Xeon).", "RPBE single point on a slab in our DFT code, with a search for lower electronic states, 2 runs (138 to 180 atoms): 166 to 207 s each on 16 vCPUs (Intel Xeon).", "searches for saddles and their ends with a learned potential, and not DFT (180 atoms): 13 s on one shared H100.", "a run of our DFT code that needed more memory (180 atoms): 737 s on 16 vCPUs (AMD EPYC).", "rev-vdW-DF2 single point on a slab in our DFT code, with a search for lower electronic states (180 atoms): 391 s on 32 vCPUs (Intel Xeon).", "rev-vdW-DF2 force constants of an adsorbate by finite differences in our DFT code, 7 runs (180 atoms): 1,174 to 2,952 s each on 16 vCPUs (AMD EPYC, Intel Xeon)."]}